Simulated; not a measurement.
{"formula": "Nb2RhAu2", "space_group": "Immm", "property": "Mössbauer parameters", "of": {"nucleus": "197Au"}, "method": {"name": "r²SCAN", "program": "dft", "known_error": "Those of linear gold(I) were 11 to 38% too small, and those of square-planar gold(III) up to 1.9 mm/s off, most of all where the measured one is near zero."}, "notes": ["Spin–orbit coupling is left out, which can move the gradients at and beside Au. In our tests it moved some heavy elements' by next to nothing, and Bi's in Bi₂Se₃ by over half.", "The line was fitted to shifts from −1.47 to +2.45 mm/s, so one outside that range may be further off."], "structure": {"cell": {"a": 2.864, "b": 4.034, "c": 14.374}, "sites": [["Nb", "4i", 0, 0, 0.4058], ["Rh", "2a", 0, 0, 0], ["Au", "4i", 0, 0, 0.1975]], "relaxed_in": "r²SCAN", "starting_structure": "a calculated one from the Alexandria database"}, "values": {"sites": {"Au": {"isomer_shift_mm_per_s": null, "quadrupole_splitting_mm_per_s": -0.85, "Vzz_1e21_V_per_m2": -7.68, "asymmetry": 0.51, "Vzz_axis": "along c (along its bonds to Nb and Rh)"}}}, "ground_state": {"method": "r²SCAN", "program": "dft", "energy_above_hull_meV_per_atom": 24, "magnetic_order": "none"}, "notes_on_the_results": {"notes": ["The parameters are for atoms at rest. Velocities are for the γ ray of 77.3 keV. The splitting has the sign of eQVzz, for the ground level's tabulated quadrupole moment Q of +547 mb (Stone, IAEA, INDC(NDS)-0833, 2021).", "At Au the isomer shift comes out as +2.84 mm/s.", "By Löwdin's projections in the DFT code, Au's d orbitals hold 9.59 electrons, and dxy + dx²−y² − (dxz + dyz)/2 − dz² is +0.04, with z along the axis of Vzz. These counts move charge from anions to cations, so they compare only between sites with like neighbours, and to about 0.03 electron. A positive imbalance makes Vzz more positive, but uneven p orbitals, which aren't counted, often outweigh it.", "The isomer shift is against a source in Pt, from the density at the nucleus by a straight line that is fitted to the measured shifts of 12 sites. It misses those by nearly a fifth of their range, so the shift isn't given as a value.", "The remaining notes are on the crystal's structure and ground state.", "The crystal's relaxation began in space group C2/m with 5 atoms in the primitive cell, and ended within 0.03 Å of the higher symmetry of space group Immm."]}, "run_times": {"this_property": ["r²SCAN single point with electric field gradients (5 atoms, 4,480 k-points): 1.8 min on 4 vCPUs (Intel Xeon).", "r²SCAN single point with electric field gradients on a coarser k-mesh as a check (5 atoms, 2,688 k-points): 2.5 min on 4 vCPUs (Intel Xeon).", "r²SCAN single point (5 atoms, 1,188 k-points): 31 s on 4 vCPUs (AMD EPYC).", "Together these used 20 vCPU-minutes."]}}